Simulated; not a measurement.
{"formula": "LaWN3", "space_group": "Amm2", "property": "optical response and colour of a metal", "method": {"name": "r²SCAN", "program": "dft", "known_error": "In our tests on 21 metals, its reflectance near 633 nm missed the measured one by 4 percentage points in the median, but by 19 to 28 in copper, TiN and AuAl₂, and in an earlier test by 38 in VN."}, "notes": ["The spectrum is that of independent particles, without local fields or spin–orbit coupling. The free electrons' damping isn't calculated, but taken as 0.1 eV. The transitions between bands are smeared by 0.1 eV, and their lifetimes, which would smooth peaks and dips, are left out.", "A reflectance is a flat surface's at normal incidence, and the colour is that of its mirror reflection in daylight. They and ε are means over polarisations. The film is free-standing and has that mean ε, and the sunlight is AM1.5G. The sphere is far smaller than the wavelength, and a value for a range is a mean over photon energy.", "r²SCAN misplaces the f levels of La, so the transitions from or to them are unreliable."], "caution": "Some of these results are doubtful; see the notes after them.", "structure": {"cell": {"a": 3.941, "b": 7.826, "c": 8.579}, "sites": [["La", "2a", 0, 0, 0], ["La", "2a", 0, 0, 0.4813], ["W", "4e", 0.5, 0.2434, 0.7283], ["N", "2b", 0.5, 0, 0.215], ["N", "2b", 0.5, 0, 0.6547], ["N", "4d", 0, 0.2458, 0.685], ["N", "4e", 0.5, 0.2177, 0.9365]], "relaxed_in": "r²SCAN", "starting_structure": "a calculated one from the Materials Project"}, "values": {"unscreened_plasma_energy_of_free_electrons_eV": null, "polarisation_of_plasmon_and_onset": "none, as they are those of the mean ε", "lowest_plasmon_eV": null, "interband_onset_eV": 0.41, "reflectance_percent": {"450 nm": 36, "550 nm": 32, "633 nm": 30, "650 nm": 30}, "permittivity_at_633_nm": {"ε1": 11, "ε2": 3.2}, "interband_ε2": {"0.5 eV": 2.1, "0.75 eV": 4.5, "1 eV": 5.4, "1.25 eV": 4.6, "1.5 eV": 3.7, "2 eV": 3.2, "3 eV": 6.7, "5 eV": 8.4}, "colour_CIELAB": {"L*": 63, "a*": 0, "b*": -5, "C*": 5}, "sunlight_absorbed_by_an_opaque_piece_percent": 68, "daylight_through_a_10_nm_film_percent": 57, "width_of_hyperbolic_range_eV": 0.0, "absorption_of_a_small_sphere_in_water_um2_per_um3": {"400 to 700 nm": 4.2, "700 to 1350 nm": 2.8}, "mean_interband_ε2_from_800_to_2500_nm": 4.4}, "ground_state": {"method": "r²SCAN", "program": "dft", "energy_above_hull_meV_per_atom": 15, "magnetic_order": "none"}, "notes_on_the_results": {"notes": ["In this method it is a semimetal, whose few free carriers depend on how the Fermi level is smeared. Their plasma energy comes out about 1.3 eV (1.7 along a, 1.6 along b and 0.1 along c), which is too rough to count as a value, and the plasmon gets none either.", "Up to 8 eV, the mean ε₂ of the transitions between bands has local peaks of 5.4 at 1.0 eV and 15 at 4.0 eV. It first reaches 1 at 0.41 eV.", "The absorption of a small sphere of it in water has no strong, clear peak between 0.5 and 5 eV, but rises to 46 μm² per μm³ by 5 eV. The sphere's plasmon needs ε₁ near −3.5 and a small ε₂.", "From 4.26 eV to 4.67 eV, ε₁ is negative for one polarisation and positive for another, and that is the widest of several such stretches. But to count as hyperbolic it has to be larger in size than ε₂ in both, and no such range is 0.05 eV wide. Within that stretch it comes nearest at 4.36 eV, where ε is −0.56 + 11i along a, 1.5 + 11i along b and 5.7 + 11i along c.", "The remaining notes are on the crystal's structure and ground state.", "The crystal lies 15 meV per atom above another structure of this formula, one from the Materials Project in space group R3c.", "The ground state's bands, in r²SCAN, touch or overlap only slightly, and that functional can close a real gap."]}, "run_times": {"this_property": ["r²SCAN single point with independent-particle optics (10 atoms, 432 k-points, 76 empty bands, k·p interpolation between the k-points): 48 min on 4 vCPUs (AMD EPYC)."]}}